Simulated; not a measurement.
{"formula": "Ag2InBS4", "space_group": "I-4", "property": "Seebeck coefficient against doping and temperature", "of": {"carriers": "holes"}, "method": {"name": "Boltzmann equation at a constant relaxation time, on r²SCAN's bands with spin–orbit coupling", "program": "The DFT code and BoltzTraP2 26.3.1", "known_error": "In our only tests with gaps over 1 eV in r²SCAN, on three oxides and TiCoSb, whose gaps reach 2.2 eV, it fell short of all 14 measured coefficients, typically by a third."}, "notes": ["BoltzTraP2 interpolated the bands from 199 k-points that symmetry leaves distinct, and misses further points near the edges by about 2 meV.", "Each mass is that of one parabolic band with as many holes and the same conductivity or Seebeck coefficient.", "The values without an axis are for grains of all orientations side by side.", "While one sign of carrier conducts, the coefficient depends on how the relaxation time changes with energy, and not on its length. The second set of values has scattering in proportion to the density of states, which in doped crystals missed measurements by more, nearly always falling short, and sometimes had the wrong sign.", "Doping only moves the Fermi level in the static crystal's bands, which is crude at 10²¹ per cm³. Phonon drag and polarons are left out, and whether the crystal can be so doped or so heated isn't calculated.", "The remaining notes are on the crystal's structure and ground state.", "r²SCAN puts Cu's and Ag's filled d levels too high, so such a compound's gap is typically 0.6 to 1.1 eV too narrow, and can close."], "caution": "Some of these results are doubtful; see the notes after them.", "values": {"net_doping_per_cm3": [1e+18, 1e+19, 1e+20, 1e+21], "seebeck_coefficient_microvolt_per_K": {"300 K": [593, 396, 212, 87], "600 K": [711, 513, 319, 150], "900 K": [766, 568, 371, 183]}, "seebeck_coefficient_with_scattering_by_density_of_states_microvolt_per_K": {"300 K": [502, 307, 133, 20], "600 K": [620, 422, 230, 81], "900 K": [656, 493, 298, 128]}, "seebeck_coefficient_by_axis_microvolt_per_K": {"a": {"300 K": [598, 402, 218, 93], "600 K": [718, 520, 326, 153], "900 K": [769, 571, 374, 184]}, "c": {"300 K": [569, 372, 184, 34], "600 K": [669, 471, 277, 118], "900 K": [740, 544, 349, 176]}}, "conductivity_over_relaxation_time_1e18_per_ohm_m_s": {"300 K": [0.03, 0.3, 2.8, 21], "600 K": [0.023, 0.23, 2.2, 19], "900 K": [0.018, 0.18, 1.8, 16]}, "conductivity_over_relaxation_time_by_axis_1e18_per_ohm_m_s": {"a": {"300 K": [0.037, 0.36, 3.5, 28], "600 K": [0.029, 0.29, 2.9, 25], "900 K": [0.025, 0.25, 2.4, 22]}, "c": {"300 K": [0.016, 0.16, 1.5, 6.7], "600 K": [0.0092, 0.092, 0.87, 5.6], "900 K": [0.0064, 0.064, 0.62, 4.9]}}, "undoped_seebeck_coefficient_microvolt_per_K": {"900 K": -560}, "undoped_seebeck_coefficient_with_scattering_by_density_of_states_microvolt_per_K": {"900 K": -783}, "undoped_seebeck_coefficient_by_axis_microvolt_per_K": {"a": {"900 K": -478}, "c": {"900 K": -745}}, "undoped_conductivity_over_relaxation_time_1e18_per_ohm_m_s": {"900 K": 0.0011}, "undoped_conductivity_over_relaxation_time_by_axis_1e18_per_ohm_m_s": {"a": {"900 K": 0.0011}, "c": {"900 K": 0.00099}}, "undoped_carriers_of_each_sign_per_cm3": {"900 K": 8300000000000000.0}, "fermi_level_below_the_valence_band_top_eV": {"300 K": [-0.11, -0.05, 0.02, 0.13], "600 K": [-0.29, -0.17, -0.05, 0.1], "900 K": [-0.5, -0.32, -0.14, 0.06]}, "conductivity_mass_in_electron_masses": {"300 K": [0.94, 0.95, 0.99, 1.3], "600 K": [1.2, 1.2, 1.3, 1.5], "900 K": [1.5, 1.5, 1.5, 1.7]}, "seebeck_mass_in_electron_masses": {"300 K": [2.2, 2.2, 2.3, 3.1], "600 K": [2.7, 2.7, 2.8, 3.0], "900 K": [2.8, 2.8, 2.8, 2.8]}, "highest_power_factor_over_relaxation_time_1e10_W_per_m_K2_s": {"300 K": 16, "600 K": 42, "900 K": 55}, "doping_at_that_power_factor_per_cm3": {"300 K": 9e+20, "600 K": 1e+21, "900 K": 1e+21}, "seebeck_coefficient_at_that_power_factor_microvolt_per_K": {"300 K": 90, "600 K": 150, "900 K": 183}, "with_a_coefficient_of_at_least_100_microvolt_per_K": {"highest_power_factor_over_relaxation_time_1e10_W_per_m_K2_s": {"300 K": 16}, "doping_at_that_power_factor_per_cm3": {"300 K": 7e+20}, "seebeck_coefficient_at_that_power_factor_microvolt_per_K": {"300 K": 101}}, "gap_of_these_bands_eV": 1.45}, "structure": {"cell": {"a": 5.657, "c": 10.108}, "sites": [["Ag", "2a", 0, 0, 0], ["Ag", "2c", 0, 0.5, 0.25], ["In", "2b", 0, 0, 0.5], ["B", "2d", 0, 0.5, 0.75], ["S", "8g", 0.1993, 0.2954, 0.6437]], "relaxed_in": "r²SCAN", "starting_structure": "a calculated one, made by putting other elements into a structure from the Materials Project or the Crystallography Open Database and relaxing it with the learned potential PET-OMat"}, "ground_state": {"method": "r²SCAN", "program": "dft", "energy_above_hull_meV_per_atom": 23, "magnetic_order": "none"}, "notes_on_the_results": {"notes": ["The bands have a gap of 1.45 eV, against a gap of 1.46 eV without spin–orbit coupling.", "Within 0.3 eV of their top, the valence bands have maxima at a point near k = (0.56, 0.01, 0.01) (4 valleys, in one spin–orbit branch) and at a point near k = (0.56, 0.01, 0.01) (4 valleys, in one spin–orbit branch, 0.02 eV lower). Here k is in the reciprocal axes of the conventional cell. Valleys with a barrier of under 15 meV between them count as one. Where the coupling parts the spins, a valley that is named for a point may lie beside it.", "At 900 K and light doping, the undoped crystal's own electrons and holes shrink the second set's values, which then hang on the gap.", "The undoped values hang on the gap, and the coefficient above all on the assumption that electrons and holes have the same relaxation time. At 900 K they hold only for a perfect crystal, since a real one's defects can outnumber so few carriers. At 900 K the coefficient can be tens of μV/K off, since the sums count no state over 18 kT from the Fermi level. At 300 and 600 K the gap is too wide for the sums to give them.", "The highest power factor is sought among the dopings of 10¹⁷ to 10²¹ per cm³ that give the coefficient the carriers' own sign, and leave the Fermi level within 0.5 eV of the gap. At 600 and 900 K it is still rising at one of those limits. At 300 K its coefficient is under 100 μV/K in size, so the carriers' own conduction of heat would leave a poor thermoelectric."]}, "run_times": {"this_property": ["r²SCAN+SOC single point with band energies, 3 runs (8 atoms, 4×4×4 k-mesh): from 8 s (bands at 39 k-points) to 28 s (bands at 157 k-points) on 16 vCPUs (AMD EPYC), summing to 49 s.", "BoltzTraP2, band interpolation and Boltzmann transport (8 atoms, 10 bands, 199 irreducible k-points): 6 s on 4 vCPUs (Intel Xeon).", "BoltzTraP2, band interpolation and search for valleys (8 atoms, 10 bands, 199 irreducible k-points): 3 s on 4 vCPUs (Intel Xeon).", "Together these used 14 vCPU-minutes."]}}